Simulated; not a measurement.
{"formula": "Ta3SeI7", "space_group": "P6_3mc", "property": "relaxed structure and formation energy", "method": {"name": "r²SCAN+rVV10", "program": "our DFT code", "known_error": "On layered crystals in our tests, it missed measured formation enthalpies by 0.08 eV per atom and volumes by 1.9% on average. Its competing phases and elements may have used any of our builds. Put on one zero, their energies agreed within 0.13 meV per atom in nine of ten, but about one magnetic run in fifty ended in another state."}, "notes": ["A learned potential took the relaxation's first steps, and DFT finished it. No distortion of lower symmetry was looked for, except any that an order of spins or orbitals brings, so the crystal may be unstable against one.", "The values with spin–orbit coupling rest on a further run, with no atom moved. All the others leave it out. In our tests on six compounds, our DFT code and VASP differed by 0.01 eV per atom on average in the coupling's effect on the formation energy.", "The hull is built from a list of measured and predicted phases of these elements, in the same method. Most of those were relaxed by a learned potential and then loosely by DFT, which in a few left the potential's cell as it was.", "In our tests the cohesive energies of 22 transition metals missed by 0.4 eV per atom on average, and a compound carries its elements' errors in proportion.", "A label such as I1 counts that element's sites, in the structure's order.", "The formation energy is relative to bcc Ta, trigonal Se and solid I₂.", "Our list of phases has no other structure of this formula, so none was compared."], "caution": "Some of these results are doubtful; see the notes after them.", "structure": {"cell": {"a": 7.578, "c": 13.689}, "sites": [["Ta", "6c", 0.1292, 0.8708, 0], ["Se", "2a", 0, 0, 0.1374], ["I", "2b", "1/3", "2/3", 0.8946], ["I", "6c", 0.169, 0.831, 0.3646], ["I", "6c", 0.4975, 0.5025, 0.613]], "relaxed_in": "r²SCAN+rVV10", "before_relaxation": {"source": "a calculated one from the Materials Project", "space_group": "P6_3mc", "cell": {"a": 7.644, "c": 14.836}, "sites": [["Ta", "6c", 0.1298, 0.8702, 0], ["Se", "2a", 0, 0, 0.1274], ["I", "2b", "1/3", "2/3", 0.9038], ["I", "6c", 0.1678, 0.8322, 0.3736], ["I", "6c", 0.4979, 0.5021, 0.6042]]}}, "values": {"formation_energy_eV_per_atom": -0.623, "energy_above_hull_meV_per_atom": 0, "cohesive_energy_eV_per_atom": 4.07, "band_gap_eV": 0.73, "gap_is_direct": false, "least_direct_gap_eV": 0.74, "density_g_per_cm3": 7.37, "volume_Å3_per_atom": 30.95, "magnetic_order": "none", "formation_energy_with_spin_orbit_eV_per_atom": -0.607, "band_gap_with_spin_orbit_eV": 0.7, "least_direct_gap_with_spin_orbit_eV": 0.7, "dimensions_of_bonding": 2, "is_polar": true, "nearest_neighbours_Å": {"Ta–Se": 2.53, "Ta–I": 2.73}, "neighbours": {"Ta": "1 Se at 2.53 Å, 5 I (2 at 2.73, 2 at 2.92 and 1 at 3.04 Å) and 2 Ta at 2.94 Å [TaSeI₅ octahedron, uneven bonds, angles 77 to 111°]", "Se": "3 Ta at 2.53 Å", "I1": "3 Ta at 3.04 Å", "I2": "2 Ta at 2.73 Å (65° apart)", "I3": "2 Ta at 2.92 Å (105° apart)"}, "lowest_mixture_of_other_formulas": [{"formula": "Ta3I7", "space_group": "Cmce", "share_of_atoms": 0.455, "formation_energy_eV_per_atom": -0.549, "structure_is_from": "the Materials Project"}, {"formula": "TaI5", "space_group": "Pnma", "share_of_atoms": 0.273, "formation_energy_eV_per_atom": -0.528, "structure_is_from": "the Materials Project"}, {"formula": "TaSeI", "space_group": "R3m", "share_of_atoms": 0.273, "formation_energy_eV_per_atom": -0.768, "structure_is_by_analogy": true}], "energy_above_that_mixture_meV_per_atom": -20}, "notes_on_the_results": {"notes": ["Through its 1 Se and 5 I, Ta shares edges with 4 Ta.", "The strongest bonds, judged by their lengths, form layers, and the shortest contact between those is Se–I at 3.82 Å.", "No lower state came from starting with parallel or opposed spins.", "The band gap is indirect, from a point near k = (0.33, 0, 0) to Γ. The least direct gap lies at Γ. Here k is in the reciprocal axes of the conventional cell.", "At its size, the gap in r²SCAN+rVV10 is typically 20 to 40% too narrow, by our tests, and can be under half the real one."]}, "run_times": {"relaxation_and_ground_state": ["Our DFT code, r²SCAN+rVV10 single point, 4 runs (22 atoms): from 17 s (32 k-points, light settings) to 3.6 min (18 k-points, spin-polarised) on 4 vCPUs, summing to 5.6 min.", "Our DFT code, r²SCAN+rVV10 relaxation, 2 runs (22 atoms): 41 s (75 k-points, 2 steps) and 50 s (32 k-points, 7 steps) on 4 vCPUs (AMD EPYC 9R45).", "Our DFT code, r²SCAN+rVV10 single point with band energies (22 atoms, 48 k-points, bands at 40 k-points): 35 s on 16 vCPUs (AMD EPYC).", "Our DFT code, r²SCAN+rVV10 single point with band energies (22 atoms, 48 k-points, bands at 13 k-points): 32 s on 4 vCPUs (AMD EPYC 9R45).", "Our DFT code, r²SCAN+rVV10 single point (22 atoms, 32 k-points): 24 s on 4 vCPUs (Intel Xeon Platinum 8488C).", "Our DFT code, r²SCAN+rVV10+SOC single point with band energies (22 atoms, 32 k-points, bands at 9 k-points): 66 s on 16 vCPUs (AMD EPYC).", "Together these used 59 vCPU-minutes."]}}